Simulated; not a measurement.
{"formula": "CsKIrF6", "space_group": "P312", "property": "Bader charges", "method": {"name": "r²SCAN, with Bader's analysis of the density", "program": "our DFT code", "known_error": "In our tests on over 100 crystals, our DFT code's and VASP's mean charges of an element differed by 0.01 e in the median, and by about 0.3 e at most, in perchlorates, where our DFT code's match a calculation with all the electrons."}, "notes": ["A Bader charge is not an oxidation state: in a salt it's usually smaller, and in an alloy it also counts how the atoms share the space.", "Our own script averages the atoms' charges, and gives any maximum of the density on a bond between two like atoms of a non-metal or metalloid to those atoms.", "The values leave out spin–orbit coupling.", "The remaining notes are on the crystal's structure and ground state.", "With spin–orbit coupling a gap in r²SCAN is usually too narrow, so it needn't be nearer the real one than the gap without.", "The magnetic orders were compared without spin–orbit coupling, which is strong on Ir, and can change which is lowest.", "r²SCAN can choose the wrong magnetic order, or give one to a crystal that really has none."], "caution": "The crystal's structure or ground state is in some doubt; see the notes after the results.", "values": {"mean_charges_e": {"Cs": 0.95, "K": 0.91, "Ir": 2.16, "F": -0.67}, "mean_basin_volumes_Å3": {"Cs": 38.1, "K": 19.9, "Ir": 12.4, "F": 16.9}}, "structure": {"cell": {"a": 6.277, "c": 5.908}, "sites": [["Cs", "1a", 0, 0, 0], ["K", "1d", "1/3", "2/3", 0.5], ["Ir", "1f", "2/3", "1/3", 0.5], ["F", "6l", 0.4128, 0.0782, 0.6891]], "relaxed_in": "r²SCAN", "starting_structure": "a calculated one from the Alexandria database"}, "ground_state": {"method": "r²SCAN", "program": "our DFT code", "energy_above_hull_meV_per_atom": 53, "magnetic_order": "ferromagnetic", "kind_of_order_is_decided_in_this_method": false}, "notes_on_the_results": {"notes": ["The basins leave out 15% of the cell, where the density is under 0.001 electrons per bohr³.", "The remaining notes are on the crystal's structure and ground state.", "The magnetic order is undecided, since the lowest states are too close to rank with confidence.", "The gap depends on the order: in r²SCAN and on the same k-points, another state, with opposed spins and no net moment, has a gap that is 0.06 eV wider.", "Without a U, the gap in r²SCAN of a compound with moments on an open d shell can be several times too narrow.", "Spin–orbit coupling takes the ground state's largest spin moment from 0.53 to 0.32 μB."]}, "run_times": {"this_property": ["Our DFT code, r²SCAN single point with Bader charges (9 atoms, 288 k-points, spin-polarised): 71 s on 4 vCPUs (Intel Xeon)."]}}